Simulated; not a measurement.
{"formula": "ZnSnAs2", "space_group": "I-42d", "property": "vacancy", "of": {"defect": "As vacancy", "charge": 0}, "method": {"name": "r²SCAN+rVV10 supercell, relaxed in a fixed cell", "program": "dft", "known_error": "In 25 pure metals the vacancy's energy was 0.3 eV from the measured one on average and up to 1.1 eV off, and five vacancies other than O's in compounds with a gap were 0.2 to 1.1 eV too low; no alloy or metallic compound was checked, and of magnetic compounds only two oxides, whose O vacancies were 0.3 and 0.9 eV too high."}, "notes": ["It is in a supercell of 64 atoms that repeats every 11.7 Å.", "In the compound the chemical potential of As is at most its element's, and wherever it is lower, the vacancy costs less by as much.", "Only the neutral defect was calculated, though in a crystal with a gap a charged one may cost less.", "The values leave out spin–orbit coupling.", "The remaining notes are on the crystal's structure and ground state.", "The ground state's two gaps alone don't show whether spin–orbit coupling has inverted the bands.", "With spin–orbit coupling a gap in r²SCAN+rVV10 is usually too narrow, unless the bands are inverted, so it needn't be nearer the real one than the gap without."], "caution": "The crystal's structure or ground state is in some doubt; see the notes after the results.", "values": {"formation_energy_with_its_atom_put_in_its_element_eV": 2.04, "the_same_with_no_atom_moved_eV": 2.79, "element_as": "grey As (space group R-3m)", "change_of_net_moment_muB": 0.8}, "structure": {"cell": {"a": 5.838, "c": 11.718}, "sites": [["Zn", "4a", 0, 0, 0], ["Sn", "4b", 0, 0, 0.5], ["As", "8d", 0.2261, 0.25, 0.125]], "relaxed_in": "r²SCAN+rVV10", "starting_structure": "a measured one from the Crystallography Open Database"}, "ground_state": {"method": "r²SCAN+rVV10", "program": "dft", "energy_above_hull_meV_per_atom": 0, "magnetic_order": "none"}, "notes_on_the_results": {"notes": ["Relaxing moves the nearest atoms: 2 Zn by 0.40 Å outwards on average; 2 Sn by 0.42 Å inwards on average. The only distance that shortens by 0.4 Å or more, to under 3.6 Å, is Sn–Sn, from 4.14 to 3.46 Å.", "The crystal's gap in r²SCAN+rVV10 is 0.38 eV, and the vacancy leaves no level deep in it, and no free electrons or holes. Its filled levels lie in the valence band or near it, so any electrons that it frees lie that low, which doesn't rule out a deep donor.", "A learned potential (PET-OMat) gave DFT its first guess, and found no other low minimum by pushing the atoms around this vacancy. From the undistorted crystal, DFT reached the same energy.", "The remaining notes are on the crystal's structure and ground state.", "In r²SCAN+rVV10, a gap as narrow as this crystal's is often half the real one, or less."]}, "run_times": {"this_property": ["The learned potential PET-OMat, relaxations of a supercell with a vacancy (63 atoms, 1 defect position): 25 s on 16 vCPUs (Intel Xeon).", "r²SCAN+rVV10 relaxation in a fixed cell, 5 runs (9 k-points): from 51 s (64 atoms, 4 steps) to 1.9 min (63 atoms, spin-polarised, 4 steps) on 16 vCPUs (AMD EPYC), summing to 6.6 min.", "r²SCAN+rVV10 single point, 6 runs (63 atoms, spin-polarised): from 56 s (9 k-points) to 3.0 min (32 k-points) on 16 vCPUs (AMD EPYC), summing to 8.4 min.", "r²SCAN+rVV10 single point (8 atoms, 72 k-points): 8 s on 4 vCPUs (AMD EPYC).", "Together these used 4.1 vCPU-hours.", "Its runs, timed or not, include those on the perfect crystal, but not any shared ones behind its element's energy."]}}